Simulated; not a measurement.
{"formula": "Ag2Ti4O9", "space_group": "C2/m", "property": "point defect", "of": {"defect": "interstitial Ag"}, "method": {"name": "HSE06 supercell at one k-point, with the atoms held where r²SCAN left them after a search in PBEsol, and corrected for its size", "program": "VASP 6.6.1, with our DFT code for the band gap and the permittivities, and pydefect 0.10.1 for the correction", "known_error": "This sort of defect wasn't checked systematically, but donors' levels deeper than 0.1 eV were 0.3 eV from measured ones on average, and anion vacancies' 0.5 eV."}, "notes": ["Charges from +3 to −1 were calculated, in a supercell of 90 atoms whose images lie 10.4 Å apart. There, at one mean-value k-point, away from Γ, VASP relaxed ten defect structures with PBEsol, and then, with r²SCAN, the best at each charge that the defect held. A relaxation stops, often at its first step in the second functional, once it is predicted to gain under 4 meV more in the first or 8 meV in the second, and that gain is counted. One that runs out of steps may have up to 50 meV left. The size correction (after Kumagai and Oba) uses a static permittivity of 14 to 24 by axis.", "Where Ag has a partly filled d or f shell, its levels are less sure, since its structures and spins are r²SCAN's, and a hybrid too can misplace such a shell.", "Each charge's spin was chosen in PBEsol, at a k-point that splits degenerate levels, so a higher one may be the true one. Only its likeliest places were calculated, so a lower one may have been missed. Only the nearest neighbours are listed, so longer bonds may be left out.", "In such a compound of Ti, HSE06's gap may be too wide as well as too narrow, and the levels' depths err with it.", "The remaining notes are on the crystal's structure and ground state.", "r²SCAN puts Cu's and Ag's filled d levels too high, so such a compound's gap is typically 0.8 to 1.5 eV too narrow, and can close."], "caution": "Some of these results are doubtful; see the notes after them.", "values": {"host_band_gap_eV": 3.17, "stable_charges": [1, 0], "transition_levels": [{"charges": "+1/0", "above_valence_band_eV": 3.01, "below_conduction_band_eV": 0.16}]}, "structure": {"cell": {"a": 17.57, "b": 3.721, "c": 12.132, "beta": 110.14}, "sites": [["Ag", "4i", 0.0187, 0, 0.3801], ["Ag", "4i", 0.0597, 0, 0.1585], ["Ti", "4i", 0.2564, 0, 0.8363], ["Ti", "4i", 0.3017, 0, 0.6086], ["Ti", "4i", 0.3454, 0, 0.3821], ["Ti", "4i", 0.3853, 0, 0.1445], ["O", "4i", 0.1439, 0, 0.8436], ["O", "4i", 0.1873, 0, 0.6332], ["O", "4i", 0.229, 0, 0.4209], ["O", "4i", 0.2709, 0, 0.2057], ["O", "4i", 0.3188, 0, 0.9817], ["O", "4i", 0.3437, 0, 0.7665], ["O", "4i", 0.3881, 0, 0.5509], ["O", "4i", 0.4306, 0, 0.3354], ["O", "4i", 0.4813, 0, 0.1366]], "relaxed_in": "r²SCAN", "starting_structure": "a calculated one from the Materials Cloud three-dimensional crystals database, as copied in the data set Massive Atomic Diversity"}, "ground_state": {"method": "r²SCAN", "program": "our DFT code", "energy_above_hull_meV_per_atom": 20, "magnetic_order": "none"}, "notes_on_the_results": {"notes": ["VASP then ran HSE06 on three of the defect's structures and on the perfect cell, with the atoms held. Those are the states that were stable in r²SCAN or might become so, and the hybrid hasn't tested any other charge. The valence-band top is the perfect cell's highest level, moved by r²SCAN's step from its k-point to the true top, and the gap of 3.2 eV is HSE06's by our DFT code.", "As the Fermi level rises through the gap, the defect's charge goes from +1 to 0. (+1/0) lies 3.01 eV above the valence-band top and 0.16 eV below the conduction-band bottom. No negative state was found to be stable in the gap.", "Counting from the valence-band top, the study from r²SCAN's energies, in the same gap, has (+1/0) shallow, about 0.12 eV from the conduction-band bottom by a hydrogen-like model.", "At a charge of +1, it has 2 O at 2.04 Å. At a charge of 0, with one unpaired electron and 64% of the atoms' spin on one Ti, it has 2 O at 2.04 Å.", "At a charge of 0, HSE06 leaves a force of 1.2 eV/Å, net of any in the perfect cell, on an atom, so that state might gain up to some tenths of an eV by relaxing."]}, "run_times": {"this_property": ["Our DFT code, r²SCAN single point (30 atoms, 36 k-points): 19 s on 4 vCPUs (Intel Xeon).", "Our DFT code, HSE06 single point with band energies (30 atoms, 36 k-points, bands at 2 k-points): 6.9 min on 16 vCPUs (Intel Xeon).", "Our DFT code, r²SCAN single point with band energies (30 atoms, 60 k-points, bands at 4 k-points): 11 s on 16 vCPUs (Intel Xeon).", "Our DFT code, r²SCAN DFPT Γ-point phonons, permittivity and Born charges with their ground state (30 atoms, 60 k-points, 80-point k-mesh for the field's response in a reduced basis): 2.3 h on 16 vCPUs (AMD EPYC).", "pydefect, finite-size charge corrections, 17 runs: 2 to 3 s each on 4 vCPUs, summing to 40 s.", "Its runs, timed or not, include those on the perfect crystal, and the semilocal search for the defect's structures."]}}